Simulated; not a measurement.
{"formula": "TlNdS2", "space_group": "R-3m", "property": "point defect", "of": {"defect": "S on Tl's site"}, "method": {"name": "r²SCAN+rVV10 supercell at one k-point, searched from several starting structures in PBEsol, corrected for its size, and set against HSE06's band edges", "program": "VASP 6.6.1, with our DFT code for the band edges and the permittivity, and pydefect 0.10.1 for the correction"}, "notes": ["Charges from +3 to −1 were calculated, in a supercell of 48 atoms whose images lie 11.4 Å apart. There, at one mean-value k-point, away from Γ, VASP relaxed 19 defect structures with PBEsol, and then, with r²SCAN+rVV10, the best at each charge that the defect held. A relaxation stops, often at its first step in the second functional, once it is predicted to gain under 4 meV more in the first or 8 meV in the second, and that gain is counted. One that runs out of steps may have up to 50 meV left. The size correction (after Kumagai and Oba) uses a static permittivity of 20 to 27 by axis.", "Only the nearest neighbours are listed, so longer bonds may be left out.", "The remaining notes are on the crystal's structure and ground state.", "Nd is calculated as trivalent, with its 4f electrons held in the core, so their moment and levels are left out. Its PAW file is pslibrary's, regenerated with an added f projector that was set by agreement with VASP.", "The gap in r²SCAN+rVV10 is typically 20 to 30% too narrow, by our tests.", "The ground state's values with spin–orbit coupling are our DFT code's without it, plus the changes that VASP finds in r²SCAN, since our DFT code can't add it with our PAW files that hold 4f electrons in the core."], "caution": "Some of these results are doubtful; see the notes after them.", "structure": {"cell": {"a": 4.145, "c": 22.288}, "sites": [["Tl", "3a", 0, 0, 0], ["Nd", "3b", 0, 0, 0.5], ["S", "6c", 0, 0, 0.2358]], "relaxed_in": "r²SCAN+rVV10", "starting_structure": "a calculated one from the Materials Project"}, "values": {"host_band_gap_eV": 2.16, "stable_charges": [0, -1], "transition_levels": [{"charges": "0/-1", "above_valence_band_eV": 0.01, "below_conduction_band_eV": 2.15, "kind": "shallow acceptor"}], "formation_energy_with_fermi_level_at_valence_band_top_eV": {"0": 1.82, "-1": 1.83}, "formation_energy_with_fermi_level_in_mid_gap_eV": 0.75, "growth_for_these_energies": {"favours_the_defect": "most", "chemical_potentials_from_elements_at_0_K_eV": {"S": -0.23, "Tl": -0.52}, "in_equilibrium_with": ["solid Nd₁₀S₁₉ from the Materials Project", "solid Tl₂S from the Materials Project"]}, "opposite_growth": {"chemical_potentials_from_elements_at_0_K_eV": {"S": -1.36, "Tl": 0.0}, "in_equilibrium_with": ["elemental Tl", "solid Nd₂S₃ from the Materials Project"], "adds_to_formation_energy_eV": 1.65}}, "ground_state": {"method": "r²SCAN+rVV10", "program": "our DFT code", "energy_above_hull_meV_per_atom": 0, "magnetic_order_without_4f_moments": "none"}, "notes_on_the_results": {"notes": ["Aligned by the mean electrostatic potential, HSE06's valence-band top lies 0.19 eV below r²SCAN+rVV10's, and its conduction-band bottom 0.20 eV above r²SCAN+rVV10's, whose gap is 1.76 eV with the supercell's settings. These values leave out spin–orbit coupling, which hardly changes the ground state's gap. The 4f electrons of Nd are held in the core, so any band edge, level or trapping that they would bring is left out. Unless it is said below, a deep level stays put while those edges move, so its depth changes by that edge's shift.", "The level (0/−1) is shallow: no deeper state of its hole was found by a search that began in PBEsol, and a hydrogen-like model with a calculated band mass of 0.35 free-electron masses binds it by under 0.01 eV.", "At a charge of −1, it has 2 S at 2.08 to 3.02 Å, where Tl had 6 S at 3.23 Å (of which 4 S are now 3.44 to 5.03 Å away), and lies 1.8 Å off the site.", "With the Fermi level at the valence-band top, the formation energy is 3.85 eV at a charge of +3, 2.99 eV at +2 and 2.69 eV at +1. By these runs those charges are never stable, and in a larger cell the defect may not keep them.", "With the Fermi level less than 0.32 eV below the conduction-band bottom its energy is below zero, so it would form until it had pushed the Fermi level back."], "on_the_method": {"known_error": "This sort of defect wasn't checked systematically, but donors' levels deeper than 0.1 eV were 0.4 eV from measured ones on average, and anion vacancies' 0.6 eV; formation energies were 0.5 eV off for Schottky and Frenkel pairs, nearly all in halides, and a like calculation of neutral oxygen vacancies was 0.8 eV off."}}, "run_times": {"this_property": ["Our DFT code, r²SCAN single point, 2 runs (4 atoms): 5 s (100 k-points) and 6 s (392 k-points) on 4 vCPUs (AMD EPYC).", "Our DFT code, r²SCAN single point with band energies, 3 runs (4 atoms): from 6 s (100 k-points, bands at 42 k-points) to 8 s (100 k-points, bands at 68 k-points) on 4 vCPUs (AMD EPYC), summing to 20 s.", "Our DFT code, HSE06 single point with band energies, 2 runs (4 atoms, 100 k-points): 2.1 min (bands at 1 k-point) and 2.5 min (bands at 3 k-points) on 16 vCPUs (AMD EPYC).", "Our DFT code, r²SCAN DFPT Γ-point phonons, permittivity and Born charges with their ground state (4 atoms, 196 k-points, 256-point k-mesh for the field's response in a reduced basis, 1,920-point k-mesh for the sum of the electric susceptibility): 4.1 min on 4 vCPUs (AMD EPYC).", "pydefect, finite-size charge corrections, 21 runs: 2 to 3 s each on 4 vCPUs (AMD EPYC), summing to 43 s.", "Its runs, timed or not, include those on the perfect crystal, and any on an element, but not those behind its hull of competing phases."]}}